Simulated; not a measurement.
{"formula": "NaCuPdF6", "space_group": "P4_2nm", "property": "orbital make-up of the electronic states", "method": {"name": "r²SCAN+U (U = 3 eV on Cu), with Löwdin's projections of the states", "program": "our DFT code", "known_error": "In our tests on eleven compounds of Cr to Ni, VASP's U, which acts on other orbitals than our DFT code's, gave the d states 1 to 9 points more of the valence edge, in one made the lowest empty state another band's, and moved the d states' centre up by up to 0.4 eV and the anion's p down by up to 0.6 in the five where those were compared, while another choice of orbitals often changes a share by 10 to 60% of itself."}, "notes": ["Our DFT code projects the states on free atoms' orbitals, made orthogonal by Löwdin's method, and our own script averages over energy, so counts and shares are approximate.", "A shell's centre is the mean energy of the middle 80% of its filled states, over all its element's atoms, and its marks are the means around their 10% and 90% points. Its count includes its share of the bonds, so a formally empty shell has one too.", "What a shell has below the lowest energy that is counted, as in the 2s bands of N, O and F, is left out, so its count can be short.", "Energies are from the valence-band top, and states are counted down to −12 eV. A shell may have gaps between its marks, so its centre is a mean and needn't be a level. Weight in a distant band can pull a mark far out, and the centre too.", "The U lowers the filled states of the shell that it acts on and raises the empty ones, so these figures depend on its size.", "The shares of the highest filled and the lowest empty state are means over any states that are degenerate with them. Those within 0.3 eV can differ, since a flatter band nearby can outweigh that state.", "The rest of the states lies in shells that aren't named, such as most elements' outer s, or in no orbital, as between the atoms. Most metals' empty p shells aren't projected on, so their neighbours' counts and shares take in part of that weight.", "The remaining notes are on the crystal's structure and ground state.", "r²SCAN+U can choose the wrong magnetic order, or give one to a crystal that really has none.", "Where Cu is beyond divalent, the gap and the moments can be false: r²SCAN with a U gave both to LaCuO₃, whose films are paramagnetic metals (Wang et al., arXiv:2504.07369, 2025)."], "caution": "The crystal's structure or ground state is in some doubt; see the notes after the results.", "structure": {"cell": {"a": 4.759, "c": 9.866}, "sites": [["Na", "2a", 0, 0, 0], ["Cu", "2a", 0, 0, 0.3359], ["Pd", "2a", 0, 0, 0.6714], ["F", "4c", 0.1846, 0.1846, 0.5043], ["F", "4c", 0.2127, 0.2127, 0.1764], ["F", "4c", 0.2177, 0.2177, 0.8262]], "relaxed_in": "r²SCAN+U (U = 3 eV on Cu)", "starting_structure": "a calculated one from the Alexandria database"}, "values": {"filled_shells": {"Cu 3d": {"electrons_per_atom": 9.1, "centre_eV": -3.79, "lower_mark_eV": -6.0, "upper_mark_eV": -1.8}, "Pd 4d": {"electrons_per_atom": 7.9, "centre_eV": -2.99, "lower_mark_eV": -6.1, "upper_mark_eV": -0.8}, "F 2p": {"electrons_per_atom": 5.6, "centre_eV": -3.86, "lower_mark_eV": -5.9, "upper_mark_eV": -1.8}}, "shares_within_0.3_eV_of_the_valence_band_top_percent": {"Pd 4d": 49, "F 2p": 43, "Cu 3d": 5, "the rest": 4}, "shares_within_0.3_eV_of_the_conduction_band_bottom_percent": {"Pd 4d": 49, "F 2p": 31, "Cu 3d": 13, "the rest": 6}, "shares_of_the_highest_filled_state_percent": {"Pd 4d": 49, "F 2p": 46, "Cu 3d": 2, "the rest": 3}, "shares_of_the_lowest_empty_state_percent": {"Pd 4d": 46, "F 2p": 25, "Cu 3d": 23, "the rest": 6}}, "ground_state": {"method": "r²SCAN+U", "program": "our DFT code", "energy_above_hull_meV_per_atom": 50, "magnetic_order": "antiferromagnetic"}, "notes_on_the_results": {"notes": ["The remaining notes are on the crystal's structure and ground state.", "The electrons with a U may settle in several states, and this is the lowest that a search found in this cell.", "The crystal has moments on Pd, which has no U, and in our tests on such compounds the gap in r²SCAN+U was typically a third of HSE06's."]}, "run_times": {"this_property": ["Our DFT code, r²SCAN+U single point with density of states (18 atoms, 108 k-points, 864-point k-mesh for the density of states, spin-polarised): 2.9 min on 16 vCPUs (Intel Xeon)."]}}